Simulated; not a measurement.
{"formula": "LaNdCu2O2S2", "space_group": "P4mm", "property": "band gap", "method": {"name": "HSE06, without phonons or spin–orbit coupling", "program": "our DFT code", "known_error": "In our tests on 80 compounds of Cu or Ag, HSE06 missed the measured gap by 0.35 eV on average, and was usually too narrow."}, "notes": ["Real 4f levels can lie within the gap, and absorb light below it.", "The remaining notes are on the crystal's structure and ground state.", "Nd is calculated as trivalent, with its 4f electrons held in the core, so their moment and levels are left out. Its PAW file is pslibrary's, regenerated with an added f projector that was set by agreement with VASP.", "r²SCAN binds monovalent Cu in oxides too weakly against divalent Cu and the metal, by about 0.1 eV for each Cu atom in our test against measurement. So it makes Cu₂O unstable against CuO and Cu, though the real one is stable."], "values": {"band_gap_eV": 2.87, "gap_type": "direct", "valence_top_at": "Γ", "conduction_bottom_at": "Γ", "least_direct_gap_eV": 2.87}, "structure": {"cell": {"a": 3.954, "c": 8.491}, "sites": [["La", "1a", 0, 0, 0], ["Nd", "1b", 0.5, 0.5, 0.2941], ["Cu", "2c", 0.5, 0, 0.6438], ["O", "2c", 0.5, 0, 0.15], ["S", "1a", 0, 0, 0.4834], ["S", "1b", 0.5, 0.5, 0.8052]], "relaxed_in": "r²SCAN", "starting_structure": "a calculated one from the Open Quantum Materials Database"}, "ground_state": {"method": "r²SCAN", "program": "our DFT code", "energy_above_hull_meV_per_atom": 5, "band_gap_eV": 2.1, "magnetic_order_without_4f_moments": "none"}, "run_times": {"this_property": ["Our DFT code, HSE06 single point with band energies (8 atoms, 64 k-points, bands at 2 k-points): 34 s on 16 vCPUs (Intel Xeon)."]}}